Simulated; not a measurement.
{"material": "amorphous Sb₃₉Ge₂₁Se₄₀", "family": "infrared chalcogenide glasses", "design": {"base": "Se", "second": "Sb", "second_percent": 39, "third": "Ge", "third_percent": 21, "fourth": null, "fourth_percent": 0}, "nominal_atomic_percent": {"Ge": 21.0, "Sb": 39.0, "Se": 40.0}, "method": "One cell of this glass, which learned potentials quenched from the melt and DFT then relaxed. One cell's values scatter about the glass's. The melts were cooled under a load, which was chosen to bring six trial glasses near their measured densities. So fast a quench leaves more disorder than a real glass has, and the composition may really crystallise or unmix. VASP then calculated the cells in r²SCAN+rVV10 at one k-point, without spin. A cell counts as relaxed if no force is over 0.15 eV/Å. A learned potential proposes how the ions follow a strain or a field, and directions in which it slides are pinned. That can leave one cell's modulus a fifth too high. The moduli are Voigt's averages, an upper bound. Neighbours are counted within 0.4 Å of the sum of their covalent radii but not across four-membered rings, and their means are over the atoms. The mean bond length averages each kind of bond's median. The formation energy is from the elements' crystals and molecules, whose runs had their own cutoff and k-meshes, with no correction. The electrons' responses are plain r²SCAN's. The spectrum is of independent electrons on a finer mesh, with the empty bands raised by HSE06's shift. Tauc's line is fitted where α is 100,000 to 400,000 per cm. The index is at 1550 nm, from that spectrum alone. The index leaves out the defects' absorption, below the Tauc gap or under 0.25 eV in r²SCAN. A nearly gapless cell's index can be a fifth from the others'.", "check_against_measurements": {"summary": "Against measurements on chalcogenide films and glasses, this method's mean error, and its root-mean-square error in a change, were: density 3% low and 4% (32 cases, and 1 with no value); Young's modulus 14% low and 20% (32 cases); index 7% high and 11% (18 cases); dielectric constant κ 4% high and 24% (8 cases, and 2 with no value); Tauc gap 22% low and 29% (27 cases). Over amorphous materials of all sorts, they were 1% high and 2% for 50 bond lengths, and 1% high and 13% for 53 coordination numbers. Between like materials the Tauc gap did no better than predicting no change. There were too few cases to judge dielectric constant κ. No formation energy or thermal conductivity was compared.", "properties": {"density": {"bar": "met", "least_change_taken_as_resolved": "10%"}, "Young's modulus": {"bar": "missed, with an error in a change of 20%, against a bar of 13% and 44% for predicting no change", "least_change_taken_as_resolved": "22%"}, "refractive index": {"bar": "missed, with an error in a change of 11%, against a bar of 3.5% and 22% for predicting no change", "least_change_taken_as_resolved": "13%"}, "mean bond length": {"bar": "missed, with an error in a change of 2.7% among films, against a bar of 2% and 22% for predicting no change", "least_change_taken_as_resolved": "4%"}, "mean coordination number": {"bar": "missed, with an error in a change of 13% (15% among films), against a bar of 10% and 69% for predicting no change", "least_change_taken_as_resolved": "17%"}}, "failed": {"Tauc gap, between like materials": "an error in a change of 29%, against a bar of 9% and 24% for predicting no change"}}, "atoms_in_the_cell": {"Ge": 21, "Sb": 38, "Se": 39}, "density_g_per_cm3": 5.368, "youngs_modulus_gpa": 27.709, "mean_coordination": 3.0, "mean_bond_length_angstrom": 2.648, "formation_energy_ev_per_atom": -0.058, "bulk_modulus_gpa": 20.302, "shear_modulus_gpa": 10.887, "failures": [], "structure_from_the_learned_potential": {"cubic_cell_side_angstrom": 14.135, "positions_angstrom": {"Ge": [[12.965, 10.623, 10.563], [2.524, 5.412, 4.709], [6.199, 5.494, 10.456], [1.221, 13.507, 10.809], [9.359, 7.697, 10.794], [1.952, 10.765, 8.746], [5.938, 11.707, 4.629], [9.289, 10.685, 6.624], [6.203, 2.581, 8.061], [11.585, 7.305, 11.937], [9.718, 3.904, 9.856], [13.049, 0.677, 6.184], [6.196, 8.964, 11.521], [13.502, 7.277, 3.794], [2.992, 1.843, 13.338], [4.119, 8.758, 5.825], [1.501, 6.679, 6.553], [5.258, 0.565, 1.428], [9.108, 0.084, 6.4], [13.699, 13.174, 8.044], [12.782, 4.012, 7.757]], "Sb": [[6.175, 11.057, 0.794], [8.085, 5.386, 1.957], [10.216, 1.477, 1.954], [3.862, 11.65, 13.207], [12.531, 9.853, 3.875], [5.002, 6.92, 7.509], [4.519, 5.653, 12.791], [1.83, 7.015, 2.715], [9.463, 11.57, 10.707], [4.988, 8.049, 3.378], [13.464, 2.422, 13.231], [6.624, 0.105, 5.222], [10.254, 9.084, 2.149], [9.527, 1.285, 11.828], [10.666, 12.763, 3.088], [10.248, 11.622, 0.532], [5.419, 2.885, 2.778], [3.541, 3.896, 0.817], [13.345, 13.69, 2.512], [5.917, 14.095, 8.045], [11.667, 4.585, 11.887], [2.66, 5.811, 8.855], [8.333, 10.472, 4.136], [1.979, 7.141, 12.457], [10.054, 4.002, 0.336], [0.874, 4.585, 1.451], [1.147, 3.194, 4.196], [9.988, 6.53, 3.758], [0.405, 2.277, 10.495], [7.293, 8.183, 8.962], [9.148, 6.797, 6.97], [3.476, 1.386, 4.419], [10.257, 2.47, 6.036], [7.502, 11.063, 8.599], [12.822, 10.563, 13.892], [4.169, 10.828, 2.828], [5.134, 5.125, 5.217], [5.523, 8.027, 0.004]], "Se": [[0.545, 2.368, 6.989], [4.937, 10.838, 6.633], [1.223, 11.045, 11.216], [3.263, 13.792, 2.371], [8.514, 9.676, 12.307], [8.033, 3.758, 6.996], [0.455, 13.466, 4.759], [1.764, 8.991, 5.982], [8.451, 0.098, 8.702], [7.3, 8.136, 4.673], [12.535, 2.051, 2.948], [13.457, 8.058, 10.737], [8.214, 5.832, 11.822], [2.006, 13.32, 8.329], [8.705, 2.642, 3.706], [12.201, 5.547, 2.685], [4.207, 3.295, 6.866], [10.776, 8.873, 6.917], [10.81, 12.525, 6.492], [0.044, 10.582, 1.987], [1.144, 0.471, 13.878], [10.721, 6.003, 8.865], [7.143, 13.341, 1.773], [11.62, 0.489, 13.318], [8.099, 7.65, 0.652], [8.066, 2.552, 13.549], [4.982, 0.528, 13.162], [12.88, 13.564, 10.257], [13.578, 10.719, 8.031], [12.12, 8.05, 0.138], [2.802, 9.152, 13.928], [6.27, 3.045, 10.378], [13.321, 6.458, 6.08], [5.075, 11.069, 11.004], [8.044, 13.295, 12.061], [13.889, 4.781, 9.993], [11.333, 2.209, 8.732], [2.95, 8.02, 10.204], [2.801, 3.014, 11.292]]}}, "structure_relaxed_by_dft": {"cubic_cell_side_angstrom": 14.188, "positions_angstrom": {"Ge": [[13.098, 10.942, 10.715], [2.499, 5.308, 4.611], [6.178, 5.481, 10.6], [1.364, 13.718, 10.859], [9.394, 7.631, 10.833], [1.947, 10.832, 8.622], [5.975, 11.68, 4.749], [9.436, 10.652, 6.701], [6.218, 2.675, 8.175], [11.626, 7.402, 12.178], [9.45, 3.815, 9.561], [13.324, 0.753, 6.408], [6.294, 9.0, 11.615], [13.64, 7.257, 3.62], [3.08, 1.669, 13.161], [4.129, 8.65, 5.982], [1.407, 6.474, 6.484], [5.41, 0.627, 1.27], [9.363, 0.047, 6.335], [13.845, 13.217, 8.125], [13.061, 4.073, 7.983]], "Sb": [[6.147, 11.001, 0.81], [8.027, 5.622, 2.016], [9.756, 1.557, 1.965], [3.856, 11.719, 13.247], [12.76, 9.818, 3.956], [5.126, 6.692, 7.54], [4.289, 5.662, 12.65], [1.959, 7.007, 2.626], [9.515, 11.613, 10.781], [4.983, 8.113, 3.494], [13.2, 2.906, 13.785], [6.744, 0.051, 5.326], [10.393, 9.14, 2.343], [9.47, 1.34, 11.908], [10.438, 12.937, 3.093], [10.166, 11.586, 0.656], [5.776, 2.949, 2.71], [3.783, 3.729, 0.587], [13.108, 13.892, 2.537], [6.191, 0.002, 8.203], [11.553, 4.636, 12.128], [2.655, 5.764, 8.795], [8.378, 10.426, 4.232], [1.601, 7.332, 12.353], [9.81, 4.091, 0.372], [1.172, 4.49, 1.361], [1.238, 3.057, 3.956], [10.23, 6.408, 3.677], [0.259, 2.407, 11.187], [7.33, 8.246, 9.002], [9.212, 6.861, 7.064], [3.704, 1.371, 4.275], [11.025, 2.187, 5.984], [7.63, 11.086, 8.631], [12.828, 10.872, 13.977], [4.206, 10.877, 2.91], [5.112, 5.056, 5.075], [5.458, 7.995, 14.11]], "Se": [[0.677, 2.355, 7.334], [4.874, 10.819, 6.718], [1.371, 11.206, 11.172], [3.318, 14.024, 2.141], [8.601, 9.713, 12.371], [8.096, 3.872, 7.346], [0.335, 13.68, 4.713], [1.739, 8.806, 5.976], [8.768, 0.175, 8.671], [7.368, 8.054, 4.706], [12.032, 2.058, 3.234], [13.471, 8.2, 10.896], [8.257, 5.787, 11.916], [2.056, 13.267, 7.985], [8.3, 2.608, 3.938], [12.334, 5.696, 2.28], [4.26, 3.258, 6.86], [10.934, 8.846, 6.945], [10.981, 12.442, 6.428], [14.174, 10.951, 2.055], [1.215, 0.222, 13.437], [10.703, 5.989, 8.992], [7.141, 13.288, 1.763], [11.496, 0.759, 13.543], [8.069, 7.79, 0.625], [7.872, 2.627, 13.562], [5.107, 0.345, 13.037], [13.002, 13.664, 10.33], [13.571, 10.805, 8.09], [12.307, 8.309, 0.217], [2.663, 9.213, 13.865], [6.104, 3.019, 10.523], [13.299, 6.226, 5.81], [5.115, 11.052, 11.069], [8.029, 13.339, 12.067], [13.916, 4.799, 10.301], [11.403, 2.322, 8.748], [2.766, 8.01, 10.121], [2.828, 2.897, 11.133]]}}, "run_times": ["melt and quench on a learned NEP in LAMMPS, and an anneal on PET-MAD-S 1.6, 6 runs (98 to 102 atoms): 1,108 to 1,361 s each on 4 vCPUs (AMD EPYC).", "r²SCAN+rVV10 relaxation in VASP, 6 runs (98 to 102 atoms): 443 to 3,405 s each on 16 vCPUs (AMD EPYC, Intel Xeon).", "r²SCAN response to a field in VASP, 4 runs (98 to 102 atoms): 1,891 to 5,380 s each on 16 vCPUs (AMD EPYC).", "r²SCAN+rVV10 force constants in VASP, 4 runs (98 to 102 atoms): 525 to 685 s each on 16 vCPUs (AMD EPYC, Intel Xeon).", "r²SCAN+rVV10 elastic constants in VASP, 6 runs (98 to 102 atoms): 970 to 2,242 s each on 16 vCPUs (AMD EPYC, Intel Xeon).", "HSE06 levels in VASP, 4 runs (98 to 102 atoms): 185 to 273 s each on 16 vCPUs (AMD EPYC, Intel Xeon).", "r²SCAN optical spectrum in VASP, 4 runs (98 to 102 atoms): 380 to 731 s each on 16 vCPUs (AMD EPYC, Intel Xeon)."]}